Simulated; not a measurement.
{"formula": "Pb3Bi2Po2S4", "space_group": "R-3m", "property": "one free layer's structure and bands, and the energy to peel it off the crystal", "method": {"name": "r²SCAN+rVV10, with HSE06 for the gap that is marked so", "program": "dft", "known_error": "In our tests its exfoliation energies lay within the wide scatter of measurements for three crystals and 35% under the one measurement for a fourth, the gaps of 11 monolayers were on average a fifth narrower than tunnelling spectra give on a substrate (which itself narrows them), and the ionisation energies of three dichalcogenides were within 0.15 eV of the usual values on a substrate, so that with the narrow gaps their affinities came out 0.4 to 0.6 eV too large, while wide-gap BN's ionisation energy was 1.5 eV too small. Those tests were all without HSE06."}, "notes": ["The layer's other figures leave out spin–orbit coupling.", "The layer was relaxed with about 14 Å of vacuum between its images, keeping its symmetry, and wasn't tested for distortions or unstable vibrations. Its cell is converged to about 0.3% by its stress, with any steps made between relaxations in fixed cells.", "The space group and the ground state are the bulk crystal's, as are the sizes of the errors in the later notes, though their warnings about the method hold for the layer too.", "The remaining notes are on the crystal's structure and ground state.", "Nearly all the compounds of Po from which the hull is built are copies of like elements' compounds, so a missing competing phase is likelier than usual.", "Without spin–orbit coupling, the gap in r²SCAN+rVV10 of a compound of Pb, Bi or Po can be far wider than the real one, as it is in PbTe and Bi₂Te₃.", "With spin–orbit coupling a gap in r²SCAN+rVV10 is usually too narrow, so it needn't be nearer the real one than the gap without."], "caution": "Some of these results are doubtful; see the notes after them.", "values": {"exfoliation_energy_meV_per_Å2": 21.6, "exfoliation_energy_meV_per_atom": 31, "layer_band_gap_eV": 0.86, "layer_gap_is_direct": null, "layer_least_direct_gap_eV": 0.94, "layer_least_direct_gap_at": "a point near Γ", "layer_band_gap_hse06_eV": 1.07, "layer_band_gap_with_spin_orbit_eV": 0.0, "layer_ionisation_energy_eV": 4.95, "layer_electron_affinity_eV": 4.09, "layer_magnetic_order": "none", "layer_thickness_between_outermost_nuclei_Å": 17.37, "layer_strain_when_freed_percent": -0.2, "layer_spacing_in_the_crystal_Å": 20.47, "shortest_contact_between_layers_Å": 3.98}, "structure": {"free_layer": {"layer_group_in_its_standard_setting": "p-3m1", "cell": {"a": 4.252, "b": 4.252, "gamma": 120.0}, "columns": ["element", "x", "y", "height_Å"], "atoms": [["Pb", 0.3333, 0.6667, -3.389], ["Pb", 0.0, 0.0, 0.0], ["Pb", 0.6667, 0.3333, 3.389], ["Bi", 0.6667, 0.3333, -6.812], ["Bi", 0.3333, 0.6667, 6.812], ["Po", 0.3333, 0.6667, -8.687], ["Po", 0.6667, 0.3333, 8.687], ["S", 0.0, 0.0, -5.067], ["S", 0.6667, 0.3333, -1.691], ["S", 0.3333, 0.6667, 1.691], ["S", 0.0, 0.0, 5.067]], "relaxed_in": "r²SCAN+rVV10"}, "bulk_crystal": {"cell": {"a": 4.261, "c": 61.396}, "sites": [["Pb", "3a", 0, 0, 0], ["Pb", "6c", 0, 0, 0.2783], ["Bi", "6c", 0, 0, 0.4438], ["Po", "6c", 0, 0, 0.1922], ["S", "6c", 0, 0, 0.0823], ["S", "6c", 0, 0, 0.3608]], "relaxed_in": "r²SCAN+rVV10", "starting_structure": "a calculated one, made by putting other elements into a structure from the Materials Project or the Crystallography Open Database, with its cell estimated from like compounds, by learned potentials and a fit to DFT's volumes"}}, "ground_state": {"method": "r²SCAN+rVV10", "program": "dft", "energy_above_hull_meV_per_atom": 2, "magnetic_order": "none"}, "notes_on_the_results": {"notes": ["The layer's gap comes out indirect, with its valence top at a point 0.1 of the way from Γ to K and its conduction bottom at Γ, but by under 0.1 eV, too little for the method to settle.", "In HSE06, by the DFT code, at the same positions and without spin–orbit coupling, the layer's gap is 1.07 eV, direct or nearly so. The crystal's gap in HSE06 is 0.66 eV.", "In the DFT code's r²SCAN+rVV10, the layer's gap is none, or under 0.05 eV, with spin–orbit coupling and 0.86 eV without. The coupling may have inverted the bands, which wasn't tested.", "The shortest contact between the crystal's layers is Po–Po, which may be partly a chemical bond, unlike those in the van der Waals crystals of our tests."]}, "run_times": {"this_property": ["r²SCAN+rVV10 single point, 7 runs (11 atoms): from 18 s (64 k-points, cell with vacuum) to 45 s (128 k-points) on 4 vCPUs, summing to 3.3 min.", "r²SCAN+rVV10 single point (11 atoms, 128 k-points): 22 s on 16 vCPUs (Intel Xeon).", "r²SCAN+rVV10 relaxation in a fixed cell, 3 runs (11 atoms, 64 k-points, cell with vacuum): from 27 s to 50 s (both of those: 4 steps) on 16 vCPUs (AMD EPYC), summing to 1.8 min.", "r²SCAN+rVV10 single point with band energies, 6 runs (11 atoms, 64 k-points, cell with vacuum): from 12 s (bands at 21 k-points) to 21 s (bands at 52 k-points) on 16 vCPUs, summing to 94 s.", "r²SCAN+rVV10 single point with band energies, 2 runs (11 atoms, 64 k-points, bands at 4 k-points, cell with vacuum): 17 to 34 s each on 4 vCPUs.", "HSE06 single point with band energies, 2 runs (11 atoms, 49 k-points): 43 s (bands at 3 k-points) and 49 s (bands at 8 k-points, cell with vacuum) on 16 vCPUs.", "r²SCAN+rVV10+SOC single point with band energies (11 atoms, 36 k-points, bands at 13 k-points, cell with vacuum): 2.7 min on 16 vCPUs (Intel Xeon).", "Together these used 2.4 vCPU-hours."]}}